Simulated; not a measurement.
{"formula": "Sc2Mo3Si4", "space_group": "P2_1/c", "property": "plasma frequency and Fermi velocity", "method": {"name": "r²SCAN", "program": "The DFT code and BoltzTraP2 26.3.1", "known_error": "In our tests on 28 metals, its plasma frequencies missed the measured ones by 13% in the median and were mostly too high, most of all in the magnets Fe and FeSn, at 1.7 and 2.6 times the measured."}, "notes": ["BoltzTraP2 interpolated the bands from 4336 irreducible k-points. The sums over the Fermi surface are at 300 K, without spin–orbit coupling. The plasma frequency is Drude's, unscreened. All electrons are taken to have one mean free path λ, which isn't calculated. Correlations that make electrons heavier are left out."], "caution": "The crystal's structure or ground state is in some doubt; see the notes after the results.", "values": {"plasma_frequency_eV": 1.45, "rms_fermi_velocity_1e5_m_per_s": 2.16, "resistivity_times_mean_free_path_1e-16_ohm_m2": 56.4, "lowest_plasma_frequency_eV": 1.33, "highest_plasma_frequency_eV": 1.57, "resistivity_times_mean_free_path_along_best_axis_1e-16_ohm_m2": 48.8, "resistivity_times_mean_free_path_along_worst_axis_1e-16_ohm_m2": 65.4}, "structure": {"cell": {"a": 6.688, "b": 6.75, "c": 6.55, "beta": 108.75}, "sites": [["Sc", "4e", 0.3079, 0.1711, 0.4381], ["Mo", "2a", 0, 0, 0], ["Mo", "4e", 0.2537, 0.6649, 0.2523], ["Si", "4e", 0.0013, 0.131, 0.629], ["Si", "4e", 0.4144, 0.5393, 0.6386]], "relaxed_in": "r²SCAN", "starting_structure": "a calculated one from the Alexandria database"}, "ground_state": {"method": "r²SCAN", "program": "dft", "energy_above_hull_meV_per_atom": 13, "magnetic_order": "none"}, "notes_on_the_results": {"notes": ["The plasma frequency is 1.57 eV along b, 1.44 at 13° from the normal to the bc plane and 1.33 at 13° from c, with a root mean square of 1.45. On their own k-mesh, these sums have 0.27 states per eV and atom at the Fermi level.", "The resistivity times λ is 48.8 × 10⁻¹⁶ Ω m² along b, 57.4 at 4° from the normal to the bc plane and 65.4 at 4° from c, with a harmonic mean of 56.4.", "The remaining notes are on the crystal's structure and ground state.", "The crystal lies 13 meV per atom above another structure of this formula, one from the Materials Project in space group Pnma."]}, "run_times": {"this_property": ["r²SCAN single point with band energies, 13 runs (18 atoms, 150 k-points): from 15 s (bands at 87 k-points) to 68 s (bands at 1,084 k-points) on 16 vCPUs (AMD EPYC), summing to 8.5 min.", "BoltzTraP2, band interpolation and Boltzmann transport, 4 runs (18 atoms): from 2 s (5 bands, 87 irreducible k-points) to 10 s (6 bands, 1,526 irreducible k-points) on 4 vCPUs, summing to 18 s.", "BoltzTraP2, band interpolation and Boltzmann transport (18 atoms, 6 bands, 4,336 irreducible k-points): 44 s on 32 vCPUs (Intel Xeon).", "Together these used 2.7 vCPU-hours."]}}